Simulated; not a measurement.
{"formula": "Hf3Zn2Ga2", "space_group": "Immm", "property": "optical response and colour of a metal", "method": {"name": "r²SCAN", "program": "dft", "known_error": "In our tests on 21 metals, its reflectance near 633 nm missed the measured one by 4 percentage points in the median, but by 19 to 28 in copper, TiN and AuAl₂, and in an earlier test by 38 in VN."}, "notes": ["The spectrum is that of independent particles, without local fields or spin–orbit coupling. The free electrons' damping isn't calculated, but taken as 0.1 eV. The transitions between bands are smeared by 0.1 eV, and their lifetimes, which would smooth peaks and dips, are left out.", "A reflectance is a flat surface's at normal incidence, and the colour is that of its mirror reflection in daylight. They and ε are means over polarisations. The film is free-standing and has that mean ε, and the sunlight is AM1.5G. The sphere is far smaller than the wavelength, and a value for a range is a mean over photon energy. The dip is the lowest clear local minimum from 390 to 750 nm, and its place is only rough.", "The lowest plasmon is taken as the first energy at which ε₁ rises through zero with an ε₂ under 2, or under 5 if that zero is sharp. The strongest peak of energy loss can lie far higher. Over 8 eV ε₁ often grazes zero, so the plasmon can be many eV wide, and another zero could have counted. Its energy hasn't been tested against measurement."], "structure": {"cell": {"a": 3.27, "b": 4.133, "c": 18.115}, "sites": [["Hf", "2a", 0, 0, 0], ["Hf", "4j", 0.5, 0, 0.2998], ["Zn", "4i", 0, 0, 0.4339], ["Ga", "4j", 0.5, 0, 0.1412]], "relaxed_in": "r²SCAN", "starting_structure": "a calculated one from the Alexandria database"}, "values": {"unscreened_plasma_energy_of_free_electrons_eV": 4.52, "least_unscreened_plasma_energy_over_polarisations_eV": 2.91, "polarisation_of_plasmon_and_onset": "along a", "lowest_plasmon_eV": 16.76, "interband_onset_eV": null, "reflectance_percent": {"450 nm": 43, "550 nm": 44, "633 nm": 47, "650 nm": 48}, "permittivity_at_633_nm": {"ε1": 2.7, "ε2": 15}, "dip_in_reflectance": {"wavelength_nm": 390, "reflectance_percent": 40}, "interband_ε2": {"0.5 eV": 47, "0.75 eV": 30, "1 eV": 19, "1.25 eV": 16, "1.5 eV": 15, "2 eV": 14, "3 eV": 12, "5 eV": 15}, "colour_CIELAB": {"L*": 73, "a*": 1, "b*": 2, "C*": 2}, "sunlight_absorbed_by_an_opaque_piece_percent": 47, "daylight_through_a_10_nm_film_percent": 31, "width_of_hyperbolic_range_eV": 0.0, "absorption_of_a_small_sphere_in_water_um2_per_um3": {"400 to 700 nm": 15, "700 to 1350 nm": 6.8}, "mean_interband_ε2_from_800_to_2500_nm": 24}, "ground_state": {"method": "r²SCAN", "program": "dft", "energy_above_hull_meV_per_atom": 36, "magnetic_order": "none"}, "notes_on_the_results": {"notes": ["The free electrons' plasma energy is 4.52 eV (6.4 along a, 3.5 along b and 2.9 along c). The plasmon is given for light polarised along a, where the crystal conducts best. That polarisation's ε₁ first rises through zero at 2.10 eV, but with an ε₂ of 12 that is too damped to count as a plasmon. The lowest zero that is sharp, or has little loss, is the plasmon at 16.76 eV.", "Up to 8 eV, the mean ε₂ of the transitions between bands has a local peak of 15 at 5.0 eV. For light polarised along a, the ε₂ of the transitions between bands is already over 1 at 0.3 eV, the lowest energy that is looked at, so no onset is given. A clear window, in which it stays under 1 just above the plasmon, is looked for only where the plasmon lies under 5 eV.", "At 633 nm, by axis, ε is −2.2 + 11i along a, 4.8 + 19i along b and 5.5 + 14i along c. Depending on the polarisation, it reflects 48% along a, 50% along b and 43% along c, a contrast of 6 points by the unrounded values.", "The absorption of a small sphere of it in water has no strong, clear peak between 0.5 and 5 eV, but rises to 34 μm² per μm³ by 5 eV. The sphere's plasmon needs ε₁ near −3.5 and a small ε₂.", "From 1.18 eV to 2.10 eV, ε₁ is negative for one polarisation and positive for another, and that is the widest of several such stretches. But to count as hyperbolic it has to be larger in size than ε₂ in both, and no such range is 0.05 eV wide. Within that stretch it comes nearest at 1.65 eV, where ε is −8.3 + 14i along a, 9.6 + 16i along b and 6.4 + 16i along c."]}, "run_times": {"this_property": ["r²SCAN single point with independent-particle optics (7 atoms, 512 k-points, 118 bands, k·p interpolation between the k-points): 2.2 min on 4 vCPUs (AMD EPYC)."]}}